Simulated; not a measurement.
{"subject": "A step of wet etching: the Ga–O bond of Ga(OH)₂(H₂O)–OGa(OH)₂(H₂O), attacked in water by HCl, with 3 further water molecules", "context": "The cluster is a free molecule that stands for one site of Ga₂O₃, with no lattice to hold it. A metal starts with at most four neighbours here, fewer than it has in many solids, and so may react far more easily than its film. Its levels include its uptake of water, which is taken to be fast, so they aren't like for like with a nonmetal's. It can take up only the case's own few waters, which it shares with any second metal, so it may still have too few. The etchant is met in hydrochloric acid and the SC-2 clean. Clusters and etchants are crossed systematically, so this needn't be a workable etch, and one step's rate isn't a film's etch rate.", "cluster_smiles": "[OH][Ga]([OH])(<-[OH2])[O:2][Ga:1]([OH])([OH])<-[OH2]", "etchant_smiles": "[ClH:3]", "numbered_atoms": "1 is the centre, 2 leaves it, and 3 or an atom like it attacks. Protons on N, O, S and halogens are free to move, so the names are of the starting forms.", "total_charge": 0, "method": {"search": "A learned potential (OrbMol-v2), with a correction for the solvent that we fitted to DFT, searched at random for the complexes, intermediates and saddles, with protons passing directly or by way of the other molecules. It kept only paths on which the named etchant breaks the named bond, though a water may bind the centre too, and which leave the cluster's other bonds whole. So an attack by another of the molecules, on another bond or on a capping group may be faster. It also left out structures with a further bridge to a metal, which can be much lower. Most of that search ran on a quicker network that we taught to copy the potential, which then refined the lowest. A second search tried more of the waters on each metal, and other ways of sharing them and their protons, at the minima and saddles of the likelier paths, and a third did so again at those that then seemed to decide the barrier. DFT converged those that seemed clearly lower, and ωB97M-V chose among them. B3LYP-D4 binds each of a metal's ligands about 10 kJ/mol more weakly than ωB97M-V. That, and its liking for H₃O⁺, were then allowed for in choosing those forms, the paths and the side wells. All structures are closed shells, so no path by way of radicals, or of the solid's own electrons and holes, was searched.", "structures_and_vibrations": "B3LYP-D4 in PySCF, in a C-PCM continuum of water with SMD's radii (but at least 2 Å for metals), then converged the lowest candidates, followed each saddle downhill to both its ends by relaxations in short steps, and gave the vibrations, by differences of its forces. Its basis is def2-SVP on H to F, and def2-TZVP on heavier atoms without the main groups' f functions, with diffuse functions on N, chalcogens and halogens. Every structure, vibration and energy here is from DFT or beyond. ", "energies": "Final energies are single points by PySCF, in the def2-TZVPD basis with density fitting, in SMD's continuum of water at 25 °C, with SMD18's radii for Br and I and at least 2 Å for each metal. Elements past Kr have def2's scalar-relativistic core potentials, and there is no other relativity, no spin–orbit coupling and no counterpoise correction. The second continuum is C-PCM, with 1.2 times the van der Waals radii (1.32 Å for H, and at least 2.4 Å for metals) and no surface tensions. The values in a vacuum are on the same structures. There most ions with two or more negative charges don't bind their last electrons, which only the basis holds in. CCSD(T) is a composite estimate of its basis limit in a vacuum, with ωB97M-V's solvation energy added: Hartree–Fock in quadruple zeta, MP2's correlation extrapolated from triple and quadruple zeta (both by PySCF), and Psi4's DLPNO-CCSD(T) less its local MP2 in triple zeta, with its normal cut-offs, but for a tight one on pairs and looser ones on triples. The bases are jun-cc-pV(n+d)Z for H, B to F and Al to Cl, cc-pwCVnZ for the d block, and aug-cc-pwCVnZ less its highest diffuse shell for the heavier p block, with core potentials from Cu on. The d block's outer cores and the heavier p block's d shells are correlated, and other cores are frozen. On 14 small reactions of ours, the local approximation was 0.014 eV (0.6% of their mean size) from canonical CCSD(T) on average, and at most 0.04 eV (3%), and bound every complex a little too weakly.", "charges_and_bond_orders": "Charges, Wiberg's bond orders (both in intrinsic atomic orbitals) and frontier levels are ωB97M-V's in SMD. Atoms are numbered by their lines in that point's own structure, and angles are in degrees.", "free_energies": "A free energy adds to each method's energy the zero-point and thermal terms of a rigid rotor and harmonic oscillator, with Grimme's free-rotor entropy for soft modes, at 1 mol/L. Each state is the lowest arrangement that was found for it, with no symmetry number or entropy of conformers, so values are for one bond. Changes of conformer and of hydrogen bonds, the moves of protons away from an intermediate's centre or within the reactants' and products' complexes, and a metal's uptake of water are all taken to be fast.", "barriers_and_rates": "The barrier is the largest rise in free energy along the path, from the separate reactants, their complex, or any intermediate that is reached before that rise's top. B3LYP-D4, with estimated thermal terms, judges which minima off the path are so reached. But where such a minimum seemed deep enough to raise the barrier, and its way in lay within about 30 kJ/mol of that top, ωB97M-V at 25 °C settles it for all methods. Every method's barrier is along the path that is lowest by ωB97M-V, which needn't be its own lowest. Rates are Eyring's, with no tunnelling or recrossing. The continuum is that of pure water at 25 °C at every temperature, which is a rough stand-in for a hot or concentrated bath, and its own entropy is counted in the energy. Bringing molecules together costs a gas's entropy here, so a barrier from the separate reactants probably grows too fast with temperature, by roughly 15 kJ/mol in 100 K, and these rates give no reliable activation energy."}, "known_errors": "These calculations missed their check against measurements, in every method. On 31 measured rates of molecules in water, ωB97M-V's barriers are 13 kJ/mol (17%) off on average, which is over a hundredfold in rate. It orders 49 of 53 clearly different pairs of molecules' rates rightly, but its differences are about as far off as the measured ones are large. Against 19 etch rates of Si, Ge and their compounds, each taken as one site's barrier, it's 27 kJ/mol (30%) off, and orders only 16 of 21 clear pairs rightly, so it doesn't predict selectivities. Its 22 activation energies are 30 kJ/mol (51%) too low on average. No molecule tested an oxidation, fluoride's attack on Si, or any bond of Si or Ge but Si–O, and nothing tested HfO₂, ZrO₂, a low-k film or any III–V compound but AlN. For metals, ωB97M-V's barriers are 15 kJ/mol (29%) too low on average for eight exchanges on dissolved Al and Ga. Against nine etch rates of metals' oxides they are 44 (54%) too low, and order only 8 of 14 clear pairs rightly. In our own tests, three new searches in place of the one, with an earlier and less thorough way of following them up, moved 102 barriers by 4 kJ/mol (6%) on average, 13 of them by over 10, and by at most 26. Converging and vibrating the structures again in a triple-zeta basis on every atom moved 21 smaller cases' barriers by 1.2 kJ/mol (1.4%) on average, and by at most 4. The forces leave out the grid's response. Adding it, on a finer grid, moved 34 structures' free energies by 0.3 kJ/mol on average (0.4% of a typical barrier), and by at most 3.", "separate_reactants": {"about": "The zero of every level is the cluster alone at 1 mol/L, and the etchant together with its waters at 1 mol/L, each in the continuum. That leaves out the coming together of Cl⁻ and H₃O⁺ from a dilute bath, whose free energy is +22 kJ/mol by ωB97M-V at 1 mol/L, from three waters round each. The cluster's form has OH(Ga) and OH(Ga)(Ga) in place of the named form's O(Ga)(Ga) and OH₂(Ga), since none was found that is clearly lower by ωB97M-V. Its metal has taken up no more water there, so the other levels include any that it then binds.", "cluster": {"centre": "Ga6", "centre's_charge": 1.41, "centre's_neighbours": [{"atoms": "Ga6–O5", "group": "OH(Ga), which leaves", "length_ang": 1.939, "bond_order": 0.45, "charge": -0.82, "hydrogen_bonds_accepted": 0}, {"atoms": "Ga6–O7", "group": "OH", "length_ang": 1.832, "bond_order": 0.71, "charge": -0.93, "hydrogen_bonds_accepted": 0, "angle_from_the_leaving_atom": 109}, {"atoms": "Ga6–O8", "group": "OH", "length_ang": 1.834, "bond_order": 0.71, "charge": -0.94, "hydrogen_bonds_accepted": 0, "angle_from_the_leaving_atom": 111}, {"atoms": "Ga6–O9", "group": "OH", "length_ang": 1.877, "bond_order": 0.58, "charge": -0.85, "hydrogen_bonds_accepted": 1, "angle_from_the_leaving_atom": 97}], "highest_filled_eV": -10.924, "lowest_empty_eV": 0.273}, "etchant_with_its_waters": {"molecules": "Cl⁻ + H₃O⁺ + 2 H₂O", "highest_filled_eV": -9.665}}, "mechanism": "binding first: the metal takes a new group, beside its waters or in place of one, and the bond breaks afterwards", "lowest_path_found": [{"point": "the reactants' complex", "molecules": "Ga₂H₁₃O₉⁺ + Cl⁻ + H₂O", "free_energy_at_25_C_kJ_per_mol": {"ωB97M-V": -46.2, "PBE0-D3(BJ)": -32.3, "r²SCAN-D4": -45.4, "LC-ωPBE-D3(BJ)": -34.5, "ωB97M-V in C-PCM": -61.3}, "energy_without_thermal_terms_by_ωB97M-V_kJ_per_mol": -123.1, "centre": "Ga6", "centre's_charge": 1.32, "centre's_neighbours": [{"atoms": "Ga6–O5", "group": "OH(Ga), which leaves", "length_ang": 1.964, "bond_order": 0.45, "charge": -0.83, "hydrogen_bonds_accepted": 0}, {"atoms": "Ga6–O7", "group": "OH₂", "length_ang": 2.049, "bond_order": 0.37, "charge": -0.7, "hydrogen_bonds_accepted": 0, "angle_from_the_leaving_atom": 88}, {"atoms": "Ga6–O8", "group": "OH", "length_ang": 1.87, "bond_order": 0.65, "charge": -0.95, "hydrogen_bonds_accepted": 0, "angle_from_the_leaving_atom": 179}, {"atoms": "Ga6–O9", "group": "OH₂", "length_ang": 2.089, "bond_order": 0.34, "charge": -0.69, "hydrogen_bonds_accepted": 0, "angle_from_the_leaving_atom": 88}, {"atoms": "Ga6–O11", "group": "OH₂", "length_ang": 2.048, "bond_order": 0.36, "charge": -0.7, "hydrogen_bonds_accepted": 0, "angle_from_the_leaving_atom": 88}, {"atoms": "Ga6–O13", "group": "OH₂", "length_ang": 2.07, "bond_order": 0.36, "charge": -0.7, "hydrogen_bonds_accepted": 0, "angle_from_the_leaving_atom": 88}], "imaginary_modes_counted_as_real_per_cm": ["32i"]}, {"point": "saddle 1", "what": "Between the two ends of its descents, Ga6–Cl10 forms and H20 moves from O4 to O9.", "unstable_mode_per_cm": "592i", "that_mode_mostly_changes": ["O9–H20", "O4–H20"], "free_energy_at_25_C_kJ_per_mol": {"ωB97M-V": -37.9, "PBE0-D3(BJ)": -21.0, "r²SCAN-D4": -41.3, "LC-ωPBE-D3(BJ)": -24.5, "ωB97M-V in C-PCM": -52.8}, "energy_without_thermal_terms_by_ωB97M-V_kJ_per_mol": -107.6, "centre": "Ga6", "centre's_charge": 1.23, "centre's_neighbours": [{"atoms": "Ga6–O5", "group": "OH(Ga), which leaves", "length_ang": 1.932, "bond_order": 0.47, "charge": -0.82, "hydrogen_bonds_accepted": 0}, {"atoms": "Ga6–O7", "group": "OH", "length_ang": 1.883, "bond_order": 0.58, "charge": -0.89, "hydrogen_bonds_accepted": 1, "angle_from_the_leaving_atom": 107}, {"atoms": "Ga6–O8", "group": "OH", "length_ang": 1.848, "bond_order": 0.7, "charge": -0.93, "hydrogen_bonds_accepted": 0, "angle_from_the_leaving_atom": 124}, {"atoms": "Ga6–O9", "group": "OH", "length_ang": 1.974, "bond_order": 0.44, "charge": -0.81, "hydrogen_bonds_accepted": 1, "angle_from_the_leaving_atom": 89}, {"atoms": "Ga6–Cl10", "group": "Cl", "length_ang": 2.591, "bond_order": 0.44, "charge": -0.6, "hydrogen_bonds_accepted": 1, "angle_from_the_leaving_atom": 86}], "other_changing_bonds": [{"atoms": "O4–H20", "length_ang": 1.189, "bond_order": 0.43}, {"atoms": "O9–H20", "length_ang": 1.226, "bond_order": 0.4}]}, {"point": "intermediate 1", "what": "an intermediate with the bond whole, and a new group other than water on the metal", "molecules": "Ga₂H₇O₆Cl + 4 H₂O", "free_energy_at_25_C_kJ_per_mol": {"ωB97M-V": -45.2, "PBE0-D3(BJ)": -49.4, "r²SCAN-D4": -46.1, "LC-ωPBE-D3(BJ)": -44.1, "ωB97M-V in C-PCM": -61.9}, "energy_without_thermal_terms_by_ωB97M-V_kJ_per_mol": -119.6, "centre": "Ga6", "centre's_charge": 1.24, "centre's_neighbours": [{"atoms": "Ga6–O5", "group": "OH(Ga), which leaves", "length_ang": 1.9, "bond_order": 0.5, "charge": -0.83, "hydrogen_bonds_accepted": 0}, {"atoms": "Ga6–O7", "group": "OH", "length_ang": 1.841, "bond_order": 0.66, "charge": -0.89, "hydrogen_bonds_accepted": 1, "angle_from_the_leaving_atom": 104}, {"atoms": "Ga6–O9", "group": "OH", "length_ang": 1.86, "bond_order": 0.61, "charge": -0.87, "hydrogen_bonds_accepted": 1, "angle_from_the_leaving_atom": 104}, {"atoms": "Ga6–Cl10", "group": "Cl", "length_ang": 2.212, "bond_order": 0.84, "charge": -0.43, "hydrogen_bonds_accepted": 0, "angle_from_the_leaving_atom": 109}]}, {"point": "saddle 2", "what": "Between the two ends of its descents, Ga6–O5 breaks.", "unstable_mode_per_cm": "91i", "that_mode_mostly_changes": ["O5–Ga6"], "free_energy_at_25_C_kJ_per_mol": {"ωB97M-V": -18.9, "PBE0-D3(BJ)": -17.7, "r²SCAN-D4": -19.6, "LC-ωPBE-D3(BJ)": -13.9, "ωB97M-V in C-PCM": -36.1}, "energy_without_thermal_terms_by_ωB97M-V_kJ_per_mol": -94.7, "centre": "Ga6", "centre's_charge": 1.21, "centre's_neighbours": [{"atoms": "Ga6–O5", "group": "OH(Ga), which leaves", "length_ang": 2.685, "bond_order": 0.13, "charge": -0.88, "hydrogen_bonds_accepted": 0}, {"atoms": "Ga6–O7", "group": "OH", "length_ang": 1.863, "bond_order": 0.61, "charge": -0.86, "hydrogen_bonds_accepted": 1, "angle_from_the_leaving_atom": 78}, {"atoms": "Ga6–O8", "group": "OH", "length_ang": 1.831, "bond_order": 0.71, "charge": -0.93, "hydrogen_bonds_accepted": 0, "angle_from_the_leaving_atom": 76}, {"atoms": "Ga6–O9", "group": "OH₂", "length_ang": 1.943, "bond_order": 0.45, "charge": -0.72, "hydrogen_bonds_accepted": 0, "angle_from_the_leaving_atom": 81}, {"atoms": "Ga6–Cl10", "group": "Cl", "length_ang": 2.259, "bond_order": 0.77, "charge": -0.48, "hydrogen_bonds_accepted": 0, "angle_from_the_leaving_atom": 178}]}, {"point": "the products' complex", "molecules": "GaH₅O₄ + GaH₄O₃Cl + 3 H₂O", "free_energy_at_25_C_kJ_per_mol": {"ωB97M-V": -38.7, "PBE0-D3(BJ)": -45.9, "r²SCAN-D4": -43.7, "LC-ωPBE-D3(BJ)": -39.3, "ωB97M-V in C-PCM": -52.9}, "energy_without_thermal_terms_by_ωB97M-V_kJ_per_mol": -112.8, "centre": "Ga6", "centre's_charge": 1.23, "centre's_neighbours": [{"atoms": "Ga6–O5", "group": "OH(Ga), which leaves", "length_ang": 3.733, "bond_order": 0, "charge": -0.86, "hydrogen_bonds_accepted": 1}, {"atoms": "Ga6–O7", "group": "OH₂", "length_ang": 1.929, "bond_order": 0.47, "charge": -0.74, "hydrogen_bonds_accepted": 0}, {"atoms": "Ga6–O8", "group": "OH", "length_ang": 1.84, "bond_order": 0.67, "charge": -0.88, "hydrogen_bonds_accepted": 1}, {"atoms": "Ga6–O9", "group": "OH", "length_ang": 1.845, "bond_order": 0.64, "charge": -0.88, "hydrogen_bonds_accepted": 1}, {"atoms": "Ga6–Cl10", "group": "Cl", "length_ang": 2.213, "bond_order": 0.84, "charge": -0.43, "hydrogen_bonds_accepted": 0}]}], "barrier": {"at_25_C_kJ_per_mol": {"ωB97M-V": 27.2, "PBE0-D3(BJ)": 31.7, "r²SCAN-D4": 26.5, "LC-ωPBE-D3(BJ)": 30.2, "ωB97M-V in C-PCM": 25.8}, "range_over_the_methods_kJ_per_mol": 5.9, "that_range_as_percent_of_ωB97M-V's_barrier": 22, "by_ωB97M-V_it_runs": "from the reactants' complex to saddle 2", "its_parts_by_ωB97M-V_kJ_per_mol": {"energy_in_a_vacuum": 24.0, "the_continuum": 4.3, "zero_point_energy": -2.2, "thermal_enthalpy": -2.1, "minus_T_times_entropy": 3.1}, "the_same_rise_by_the_structures'_B3LYP-D4_kJ_per_mol": 12.7}, "rates": [{"celsius": 25, "barrier_by_ωB97M-V_kJ_per_mol": 27.2, "log10_of_the_rate_per_second_with_1_mol_per_L_of_etchant_with_its_parts_together": {"ωB97M-V": 8.0, "PBE0-D3(BJ)": 7.2, "r²SCAN-D4": 8.1, "LC-ωPBE-D3(BJ)": 7.5, "ωB97M-V in C-PCM": 8.3}}, {"celsius": 80, "barrier_by_ωB97M-V_kJ_per_mol": 27.9, "log10_of_the_rate_per_second_with_1_mol_per_L_of_etchant_with_its_parts_together": {"ωB97M-V": 8.7, "PBE0-D3(BJ)": 8.1, "r²SCAN-D4": 8.9, "LC-ωPBE-D3(BJ)": 8.3, "ωB97M-V in C-PCM": 9.0}}], "net_reaction": {"about": "That bond's reaction with the neutral reagent, between separate molecules in the continuum with no explicit water, each at 1 mol/L but for water, which is pure. The form of [OH][Ga]([OH])(<-[OH2])[O][Ga]([OH])([OH])<-[OH2] that is used has OH(Ga) and OH(Ga)(Ga) in place of the named form's O(Ga)(Ga) and OH₂(Ga), since none was found that is clearly lower by ωB97M-V. Against eight measured equilibria, ωB97M-V's net reactions are 28 kJ/mol (109%) too favourable for the four in which HF replaces a borate's OH, and 6 (47%) off on average for the rest.", "smiles": "Cl + [OH][Ga]([OH])(<-[OH2])[O][Ga]([OH])([OH])<-[OH2] >> [OH][Ga]([OH])(<-[OH2])[Cl] + [OH][Ga]([OH])([OH])<-[OH2]", "free_energy_at_25_C_kJ_per_mol": {"ωB97M-V": -27.5, "PBE0-D3(BJ)": -25.4, "r²SCAN-D4": -20.9, "LC-ωPBE-D3(BJ)": -22.4, "CCSD(T)": -29.4, "ωB97M-V in C-PCM": -16.0}, "energy_without_thermal_terms_by_ωB97M-V_kJ_per_mol": -21.0}, "starts_in_the_search": 12003, "series": ["M(OH)₂(H₂O)–OM(OH)₂(H₂O), in which what changes is the element M", "Ga(OH)₂(H₂O) bound to a metal through O, in which what changes is the group that leaves", "Ga(OH)₂(H₂O)–OGa(OH)₂(H₂O) with each etchant"], "structures_ang": {"the separate cluster": ["O 1.829 2.489 -0.461", "Ga 1.471 0.730 -0.141", "O 2.714 -0.422 0.533", "O 0.746 0.030 -1.801", "O -0.100 0.501 0.913", "Ga -1.628 -0.670 0.683", "O -3.132 0.210 1.251", "O -1.444 -2.190 1.691", "O -1.469 -0.899 -1.173", "H 2.620 2.787 0.013", "H 3.601 -0.238 0.189", "H -0.212 -0.399 -1.641", "H 0.670 0.684 -2.516", "H -3.333 0.975 0.692", "H -0.655 -2.691 1.438", "H -0.054 0.915 1.790", "H -1.624 -1.813 -1.457"], "the reactants' complex": ["O 2.949 1.696 -1.592", "Ga 1.515 0.568 -1.729", "O 0.129 1.218 -2.785", "O 1.820 -1.214 -2.199", "O 0.546 0.439 -0.085", "Ga -1.042 -0.671 0.237", "O -1.800 0.032 -1.532", "O -2.577 -1.698 0.531", "O -0.159 -1.296 2.024", "Cl 2.224 0.547 2.550", "O -1.880 0.951 1.164", "O -0.280 2.425 2.645", "O -0.051 -2.228 -0.700", "H 3.700 1.268 -1.153", "H 0.243 1.029 -3.728", "H 0.577 1.936 2.668", "H 2.714 -1.516 -1.976", "H -1.126 0.505 -2.129", "H -2.353 -2.556 0.920", "H -0.786 -1.305 2.766", "H 0.621 -0.755 2.327", "H 1.129 0.543 0.704", "H -1.267 1.522 1.724", "H -2.626 0.701 1.733", "H 0.703 -1.943 -1.318", "H -0.077 3.271 2.216", "H -2.201 -0.674 -2.064", "H -0.646 -2.793 -1.218"], "saddle 1": ["O -2.276 0.751 0.319", "Ga -0.935 0.087 -1.109", "O 0.221 1.709 -0.575", "O 0.396 -0.685 -2.335", "O -0.074 -1.017 0.309", "Ga 1.769 -0.894 0.878", "O 2.238 0.929 0.861", "O 2.744 -2.325 1.524", "O 2.329 -1.190 -0.991", "Cl 0.810 -0.592 3.267", "O -2.234 -1.578 -1.308", "O -1.137 1.737 2.475", "O -1.829 0.993 -2.487", "H -1.851 1.128 1.153", "H 1.045 1.496 -0.011", "H 2.174 1.305 1.752", "H 0.590 -0.098 -3.081", "H 0.530 2.200 -1.352", "H 2.596 -2.414 2.477", "H 1.402 -0.918 -1.746", "H -0.643 -1.095 1.090", "H -2.647 -1.628 -2.187", "H -0.598 2.502 2.220", "H -1.803 -2.438 -1.163", "H -0.486 1.057 2.768", "H 3.098 -0.653 -1.233", "H -2.525 1.561 -2.127", "H -2.904 0.071 0.610"], "intermediate 1": ["O -1.406 -2.680 -1.876", "Ga -1.121 -1.214 -0.825", "O -1.132 -1.722 1.038", "O -2.229 0.246 -0.964", "O 0.697 -0.740 -1.043", "Ga 2.123 -1.141 0.147", "O 2.541 0.493 0.884", "O 1.107 1.485 -2.362", "O 1.358 -2.297 1.387", "Cl 3.775 -2.068 -0.995", "O 0.353 1.956 1.602", "O -1.539 0.327 2.552", "O -0.862 2.533 -0.833", "H -2.332 -2.964 -1.854", "H -0.199 -2.051 1.281", "H -1.464 1.739 -0.897", "H -2.803 0.190 -1.743", "H 3.241 0.438 1.552", "H 0.858 0.086 -1.600", "H -1.324 -0.939 1.666", "H 1.581 -3.229 1.236", "H 0.401 2.019 -1.919", "H -0.041 2.239 0.747", "H 1.158 1.433 1.358", "H -0.813 0.949 2.255", "H -1.368 0.152 3.490", "H 0.852 1.445 -3.297", "H -1.413 3.314 -0.987"], "saddle 2": ["O 0.425 0.244 1.731", "Ga -0.770 -1.175 1.488", "O -0.730 -2.552 2.687", "O -0.293 -1.958 -0.208", "O -2.329 -0.286 1.032", "Ga -1.981 1.227 -1.158", "O -1.620 -0.477 -1.817", "O -3.618 1.737 -0.512", "O -0.498 1.881 -0.084", "Cl -1.703 2.573 -2.951", "O 2.749 0.304 0.388", "O 2.245 -2.065 -0.829", "O 1.787 2.228 -1.299", "H -0.179 1.309 0.687", "H -0.883 -2.247 3.594", "H 0.689 -2.029 -0.438", "H -0.762 -1.409 -0.937", "H -1.313 -0.441 -2.736", "H -3.763 1.265 0.322", "H 0.339 2.071 -0.622", "H 0.454 0.572 2.644", "H -3.051 -0.898 0.826", "H 1.950 0.280 0.982", "H 3.514 0.454 0.963", "H 2.580 -1.245 -0.385", "H 2.704 -2.801 -0.397", "H 2.271 1.551 -0.764", "H 1.787 1.887 -2.207"], "the products' complex": ["O -0.441 -0.127 1.972", "Ga -0.364 -1.845 1.085", "O -1.316 -3.059 2.077", "O 1.465 -2.058 0.920", "O -1.158 -1.666 -0.589", "Ga -0.303 1.954 -0.906", "O -0.410 0.338 -1.954", "O -1.987 2.349 -0.279", "O 0.767 1.642 0.565", "Cl 0.526 3.456 -2.305", "O 1.992 -0.304 -2.765", "O -2.843 0.876 1.776", "O 2.813 -0.064 -0.197", "H 1.595 1.178 0.304", "H -0.920 -3.197 2.950", "H 2.367 -0.847 0.242", "H 0.489 0.080 -2.339", "H -2.620 2.548 -0.986", "H -2.608 1.469 1.008", "H 1.702 -2.914 0.534", "H -1.387 0.232 2.010", "H -2.123 -1.745 -0.557", "H 2.381 0.381 -3.330", "H 2.433 -0.201 -1.882", "H -0.742 -0.477 -1.406", "H -3.123 1.470 2.489", "H 3.731 -0.063 0.110", "H 0.084 0.594 1.456"]}, "run_times": ["search by a learned potential (OrbMol-v2) plus a model of solvation (28 atoms): 658 s on 32 vCPUs (AMD EPYC).", "convergence of saddles, with the descents to their ends, by B3LYP-D4 in C-PCM water, in PySCF, 4 runs (28 atoms): 824 to 1,573 s each on 16 vCPUs (AMD EPYC, Intel Xeon).", "relaxation of the lowest candidates by B3LYP-D4 in C-PCM water, in PySCF, 6 runs (28 atoms): 80 to 546 s each on 16 vCPUs (AMD EPYC).", "search by a learned potential (OrbMol-v2) plus a model of solvation, 8 runs (11 to 28 atoms): 89 to 2,745 s each on 16 vCPUs (AMD EPYC, Intel Xeon).", "vibrations by B3LYP-D4 in C-PCM water, in PySCF, 7 runs (28 atoms): 621 to 1,163 s each on 32 vCPUs (AMD EPYC, Intel Xeon).", "def2-TZVPD single points in PySCF, in four functionals in SMD water, and in ωB97M-V also in C-PCM and a vacuum, 10 runs (28 atoms): 823 to 1,002 s each on 8 vCPUs (AMD EPYC, Intel Xeon).", "relaxation of the lowest candidates by B3LYP-D4 in C-PCM water, in PySCF, 2 runs (17 atoms): 190 to 328 s each on 8 vCPUs (Intel Xeon).", "vibrations by B3LYP-D4 in C-PCM water, in PySCF, 2 runs (17 atoms): 333 to 353 s each on 16 vCPUs (AMD EPYC, Intel Xeon).", "def2-TZVPD single points in PySCF, in four functionals in SMD water, and in ωB97M-V also in C-PCM and a vacuum, 6 runs (2 to 17 atoms): 9 to 477 s each on 4 vCPUs (AMD EPYC).", "relaxation of the lowest candidates by B3LYP-D4 in C-PCM water, in PySCF, 4 runs (2 to 11 atoms): 16 to 324 s each on 4 vCPUs (AMD EPYC).", "vibrations by B3LYP-D4 in C-PCM water, in PySCF, 4 runs (2 to 11 atoms): 7 to 170 s each on 4 vCPUs (AMD EPYC).", "search by a learned potential (OrbMol-v2) plus a model of solvation, 3 runs (2 to 10 atoms): 9 to 285 s each on 4 vCPUs (AMD EPYC)."]}